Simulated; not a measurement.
{"formula": "SiC", "space_group": "R3m", "property": "point defect", "of": {"defect": "P on C's site", "site": ["C", "3a", 0, 0, 0.3167]}, "method": {"name": "DD-RSH-CAM supercell at one k-point, with the atoms held where r²SCAN left them after a search in PBEsol, and corrected for its size", "program": "VASP 6.6.1, with our DFT code for the band gap and the permittivities, and pydefect 0.10.1 for the correction", "known_error": "Seventeen donors' levels were 0.19 eV from measured ones on average, but the six deeper than 0.1 eV were 0.4 off and the worst 1.7."}, "notes": ["Charges from +1 to −1 were calculated, in a supercell of 120 atoms whose images lie 10.7 Å apart. There, at one mean-value k-point, away from Γ, VASP relaxed ten defect structures with PBEsol, and then, with r²SCAN, the best at each charge that the defect held. A relaxation stops, often at its first step in the second functional, once it is predicted to gain under 4 meV more in the first or 8 meV in the second, and that gain is counted. One that runs out of steps may have up to 50 meV left. The size correction (after Kumagai and Oba) uses a static permittivity of 9.8 to 10.3 by axis. Of three sites it is on the one that is lowest at a charge of +1, by 0.02 and 0.08 eV in PBEsol. Its other charges were started only there, and on another site its levels may differ. Of the five sites that C has, only three were calculated.", "The remaining notes are on the crystal's structure and ground state.", "The gap in r²SCAN is typically 20 to 30% too narrow, by our tests."], "caution": "Some of these results are doubtful; see the notes after them.", "structure": {"cell": {"a": 3.078, "c": 37.775}, "sites": [["Si", "3a", 0, 0, 0], ["Si", "3a", 0, 0, 0.1334], ["Si", "3a", 0, 0, 0.2668], ["Si", "3a", 0, 0, 0.5334], ["Si", "3a", 0, 0, 0.7334], ["C", "3a", 0, 0, 0.05], ["C", "3a", 0, 0, 0.1833], ["C", "3a", 0, 0, 0.3167], ["C", "3a", 0, 0, 0.5835], ["C", "3a", 0, 0, 0.7835]], "relaxed_in": "r²SCAN", "starting_structure": "a calculated one from the Materials Project"}, "values": {"stable_charges": null, "transition_levels": null}, "ground_state": {"method": "r²SCAN", "program": "our DFT code", "energy_above_hull_meV_per_atom": 0, "magnetic_order": "none"}, "notes_on_the_results": {"notes": ["VASP then ran DD-RSH-CAM on two of the defect's structures and on the perfect cell, with the atoms held. Those are the states that were stable in r²SCAN or might become so, and the hybrid hasn't tested any other charge. The valence-band top is the perfect cell's highest level, moved by r²SCAN's step from its k-point to the true top, and the gap of 3.1 eV is DD-RSH-CAM's by our DFT code. DD-RSH-CAM's share of exact exchange falls from 100% at short range to 15% at long range, which is the inverse of the crystal's electronic permittivity, and is half way between at 0.3 Å.", "Its levels in DD-RSH-CAM aren't settled, since at a charge of 0 a carrier has a wide orbital, which in so small a cell gains up to 0.3 eV too much by exchange with itself.", "Counting from the valence-band top, the study from r²SCAN's energies, in HSE06's gap of 2.9 eV, has (+1/0) shallow, about 0.049 eV from the conduction-band bottom by a hydrogen-like model.", "These further numbers aren't settled. By DD-RSH-CAM's own states, at +1 and 0, (+1/0) lies 0.26 eV below the conduction-band bottom. The energy of so spread an electron depends on the cell. At its one k-point, the perfect crystal's lowest empty level lies 0.41 eV above the conduction-band bottom, and the electron gains up to 0.25 eV by exchange with itself.", "The remaining notes are on the crystal's structure and ground state.", "Another structure of this formula is level with the crystal within the error of its estimate. The estimate rests on a stored DFT result in VASP's r²SCAN, shifted by a fit to the scale of our DFT code's r²SCAN. Only the shift depends on a structure that a learned potential relaxed."]}, "run_times": {"this_property": ["Our DFT code, r²SCAN DFPT permittivity and Born charges with their ground state (10 atoms, 121 k-points, 256-point k-mesh for the density and further k-points of its own for the field's response): 13 s on 16 vCPUs (AMD EPYC).", "Our DFT code, RPA@r²SCAN dielectric matrix at one q-point with its ground state (10 atoms, 16 k-points, 927 empty bands, 150 eV screening cutoff): 15 s on 16 vCPUs (AMD EPYC).", "Our DFT code, DD-RSH-CAM single point (10 atoms, 121 k-points): 3.4 min on 16 vCPUs (AMD EPYC).", "Our DFT code, DD-RSH-CAM's screened stand-in single point with band energies (10 atoms, 121 k-points, bands at 2 k-points): 3.7 min on 16 vCPUs (AMD EPYC).", "Our DFT code, r²SCAN single point (10 atoms, 121 k-points): 5 s on 4 vCPUs (AMD EPYC).", "Our DFT code, HSE06 single point with band energies (10 atoms, 121 k-points, bands at 2 k-points): 2.6 min on 16 vCPUs (AMD EPYC).", "Our DFT code, r²SCAN single point with band energies (10 atoms, 200 k-points, bands at 4 k-points): 7 s on 4 vCPUs (AMD EPYC).", "Our DFT code, r²SCAN DFPT Γ-point phonons, permittivity and Born charges with their ground state (10 atoms, 121 k-points, 256-point k-mesh for the density and further k-points of its own for the field's response): 18 s on 16 vCPUs (AMD EPYC).", "pydefect, finite-size charge corrections, 10 runs: 2 to 3 s each on 4 vCPUs, summing to 22 s.", "Its runs, timed or not, include those on the perfect crystal, and the semilocal search for the defect's structures."]}}